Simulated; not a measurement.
{"step": "AlH3Cl* + Cu* → AlH2Cl* + CuH*", "face": "θ-CuAl₂(001)", "about": "Part of a network of reactions for the thermal atomic layer deposition of CuAl2 on itself. The slab was cut from the crystal at rev-vdW-DF2's lattice (a = 6.044, c = 4.870 Å), and is 7.1 Å thick, with its lowest 55% of atoms held and Al outermost. In rev-vdW-DF2 it had the lowest surface energy of 29 endings of 9 low-index faces that aren't polar, each in its smallest cell, at chemical potentials midway between those of the film's equilibria with its two neighbouring solids. In rev-vdW-DF2's tests of this slab with Cl, CO and an adatom, a finer k-mesh than the energies' moved an energy of adsorption by up to 0.07 eV (5.8%), a wider cell (where the site was the same) by 0.02 eV (1.8%), and more held layers by 0.10 eV (8.0%), where the percentages are of those energies' mean size. The film is taken to be this form of the crystal, though it may grow in another, or be amorphous.", "method": "Plane-wave PAW DFT in our DFT code. rev-vdW-DF2 made the structures and vibrations, from starts that learned potentials proposed, and r²SCAN+rVV10, optB88-vdW and RPBE are single points on those structures. optB88-vdW is close kin to rev-vdW-DF2, so their agreement shows little, and RPBE has no dispersion, so it binds large fragments too weakly. A star marks what is adsorbed. Each fragment is alone in its cell on a clean face, where a film that grows is crowded and rough. Energies are electronic, with no zero-point energy unless they say so. The slab is Al64Cu24, with its lowest 48 atoms held, in a cell of 1.46 nm² by 25 Å, with a dipole correction. Its k-mesh is 3×3 for structures and 3×3 for energies, which are extrapolated from a Gaussian smearing of 0.2 eV. Each energy had a search for lower electronic states. rev-vdW-DF2's also tested for a magnet, and the other methods have spin only where it found one. Wavenumbers are with the slab held still, so by the reduced mass the stretch of a bond to one of its atoms is too low, by up to about half where that atom is much the lighter. Reactants and products are each at their lowest found, and apart, from runs that aren't among those timed here. Atoms count as bonded within 1.22 times the sum of their covalent radii plus 0.1 Å, and hollows of different stacking aren't told apart.", "search": "The learned potential PET-MAD began 18 scans and 40 guesses with the bonds half made, and refined the lowest, which it also tried at 24 other places. Another learned potential climbed from 32 copies of the lowest tops. DFT tried 4 of the lowest paths, and a lower one may exist. Moves between sites and conformers are taken to be faster than the step. One calculator jumped between all these structures, which is the likely cause of any warning on its trajectory's energy.", "known_errors": ["Against 15 barriers of small molecules on Ru, Rh, Ir and NiAl, derived from measurements (three are those of functionals that match molecular beams, one of them RPBE), the mean absolute error was 0.41 eV (46% of the mean size) in rev-vdW-DF2, 0.50 (55%) in r²SCAN+rVV10, 0.35 (39%) in optB88-vdW and 0.16 (18%) in RPBE. On average rev-vdW-DF2 put the 7 from the gas 0.56 eV (77%) too low, the 5 splittings on the surface 0.29 eV (31%) too low and the 3 recombinations 0.28 eV (22%) too high. In rev-vdW-DF2, 29 differences between them of over 0.2 eV (0.87 on average) were 58% off, and 86% had the right sign. So rev-vdW-DF2 missed our pass mark (0.2 eV and 25%, with differences under 50% off and 85% right in sign). RPBE met it. Trends between faces are barely tested. No measured case had a halogen, a precursor or a large ligand, or was on Mo or a silicide.", "In all 26 whole reactions that were checked against tabulated enthalpies (of metal halides, carbonyls and RuO₄), all four methods put the way from the gaseous precursor to the film too far uphill, by a mean 1.6 to 1.9 eV a molecule (47% to 57% of the mean size). Their spread doesn't show this error, and how it's shared among the steps is unknown.", "A random 162 steps were searched again on PET-MAD alone, about three times as hard and from another seed. In rev-vdW-DF2 its top was over 0.1 eV lower (about 14% of a typical barrier) in 24, and that much higher in 11. Only 10 of the lower ones were converged saddles that lead to the products, and those were at most 0.5 eV lower.", "As a test of the program alone, VASP made r²SCAN+rVV10 single points on the same structures for 1099 steps of smaller fragments without spin. Its barriers differed from our DFT code's by a mean 0.004 eV (0.6% of their mean size), and by at most 0.03."], "outcome": "The top is a saddle that was converged on DFT's forces, with a negative curvature along its mode. DFT relaxations from its two sides gave the structures before and after it. Those could stop at 0.05 eV/Å, so either may be a shelf and no true minimum.", "top_above_the_reactants_eV": {"rev-vdW-DF2": 0.26, "r²SCAN+rVV10": 0.38, "optB88-vdW": 0.27, "RPBE": 0.08, "range": "0.30 eV, 121% of their mean size (0.12 eV without RPBE)"}, "reaction_energy_eV": {"rev-vdW-DF2": 0.04, "r²SCAN+rVV10": 0.2, "optB88-vdW": 0.07, "RPBE": -0.18, "range": "0.38 eV, 310% of their mean size (0.16 eV without RPBE)", "signs": "differ, but only by RPBE's"}, "rates": {"about": "By transition-state theory, at kT/h over the highest in free energy of the top and the two sides, with no tunnelling, diffusion or count of equivalent paths. Where two fragments meet, a constant is per site, and is to be multiplied by both coverages. The adsorbate's atoms vibrate harmonically on a rigid slab, with imaginary modes and those under 50 cm⁻¹ raised to that, which understates the entropy of what is loosely bound.", "°C": [200, 300, 400], "forward": {"rev-vdW-DF2_zero_point_change_to_the_top_eV": -0.02, "rev-vdW-DF2_prefactor_over_the_top_at_300_°C_per_s": "6.3e+12", "log10_rate_constant_per_s": {"rev-vdW-DF2": [10.2, 10.7, 11.0], "r²SCAN+rVV10": [8.9, 9.6, 10.1], "optB88-vdW": [10.1, 10.6, 10.9], "RPBE": [12.1, 12.3, 12.4], "range": [3.2, 2.7, 2.3], "range_without_RPBE": [1.3, 1.1, 0.9]}}, "backward": {"rev-vdW-DF2_zero_point_change_to_the_top_eV": 0.0, "rev-vdW-DF2_prefactor_over_the_top_at_300_°C_per_s": "1.1e+12", "log10_rate_constant_per_s": {"rev-vdW-DF2": [9.6, 10.1, 10.4], "r²SCAN+rVV10": [10.0, 10.3, 10.6], "optB88-vdW": [9.9, 10.3, 10.5], "RPBE": [9.2, 9.7, 10.0], "range": [0.8, 0.6, 0.6], "range_without_RPBE": [0.4, 0.2, 0.2]}}}, "in_rev-vdW-DF2": {"apart": {"AlH3Cl*": "Al to 4 Al and 1 Cu; Cl to 1 Al; H to 1 Al (×3)", "Cu*": "Cu to 4 Al and 2 Cu", "AlH2Cl*": "Al to 4 Al and 1 Cu; H to 1 Al (×2)", "CuH*": "Cu to 4 Al and 1 Cu; H to 1 Al"}, "along_the_path": {"before": {"eV_against_the_top_on_the_structures_mesh": -0.1, "parting_Al1–H3_Å": 1.77, "forming_H3–Cu6_Å": 3.02, "bonded": "Al to 4 Al and 1 Cu; H to 1 Al (×3); Cu to 3 Al"}, "top": {"eV_against_the_top_on_the_structures_mesh": 0.0, "parting_Al1–H3_Å": 1.79, "forming_H3–Cu6_Å": 2.43, "bonded": "Al to 4 Al and 1 Cu; H to 1 Al (×3); Cu to 2 Al"}, "after": {"eV_against_the_top_on_the_structures_mesh": -0.21, "parting_Al1–H3_Å": 2.66, "forming_H3–Cu6_Å": 1.59, "bonded": "Al to 3 Al; H to 1 Al (×3); Cu to 3 Al"}}, "at_the_top": {"bonds_to_the_slab_Å": {"Al1–Cu(s)": [2.59], "Al1–Al(s)": [2.8, 2.8, 2.81, 2.88], "H3–Al(s)": [1.72], "H4–Al(s)": [1.75], "H5–Al(s)": [1.8], "Cu6–Al(s)": [2.38, 2.41]}, "own_bonds_Å": {"Al1–Cl2": 2.29, "Al1–H3": 1.79, "Al1–H4": 1.78, "Al1–H5": 1.75, "Al1–Cu6": 2.75, "Cl2–Cu6": 2.34}, "bader_charge_e": -1.8, "bader_charges_e": {"Al1": 2.0, "Cl2": -0.72, "H3": -0.81, "H4": -0.83, "H5": -0.81, "Cu6": -0.62}, "work_function_eV": {"clean": 4.06, "with_it": 4.32}, "d_band_centre_of_the_bonded_atoms_when_clean_eV": -3.8, "largest_move_of_a_slab_atom_Å": 0.31, "wavenumbers_cm-1": "32 64 99 125 145 193 202 226 361 486 575 702 1026 1084 1122 1217 1327 1424", "structure_Å": "Al1 0.00 0.00 1.64; Cl2 -1.15 -0.54 3.56; H3 -0.95 1.52 1.66; H4 1.08 -1.40 1.80; H5 1.42 0.99 1.85; Cu6 -2.74 -0.11 1.90; Cu(s) 0.14 -0.03 -0.94; Al(s) -1.98 -1.10 -0.13; Al(s) -0.87 2.15 0.07; Al(s) 1.18 -2.09 0.20; Al(s) 2.17 1.04 0.21; Al(s) -4.03 0.99 0.18"}}, "doubts": ["Some of these results are doubtful; see the notes after them."], "notes_on_the_results": {"doubts": ["Cu* moves distant atoms of the slab by up to 0.63 Å, so its energy may include a change of the face itself.", "On a rigid slab the saddle has no imaginary mode, so its lowest one is left out of the rates."]}, "run_times": ["a search for a fragment's poses with the learned potential PET-MAD (93 atoms): 189 s on 16 vCPUs (AMD EPYC).", "a search for a step's saddles with the learned potential PET-MAD (94 atoms): 1,380 s on 16 vCPUs (AMD EPYC).", "rev-vdW-DF2 search for a saddle and its ends in our DFT code, with the learned potential PET-MAD choosing the steps, 2 runs (94 atoms): 623 to 1,104 s each on 16 vCPUs (AMD EPYC).", "rev-vdW-DF2 relaxation of a slab in our DFT code (88 atoms): 45 s on 16 vCPUs (AMD EPYC).", "rev-vdW-DF2 single point on a slab in our DFT code, with a search for lower electronic states, 3 runs (88 to 94 atoms): 29 to 299 s each on 16 vCPUs (AMD EPYC).", "r²SCAN+rVV10 single point on a slab in our DFT code, with a search for lower electronic states, 2 runs (88 to 94 atoms): 112 to 330 s each on 16 vCPUs (AMD EPYC, Intel Xeon).", "optB88-vdW single point on a slab in our DFT code, with a search for lower electronic states, 2 runs (88 to 94 atoms): 32 to 44 s each on 16 vCPUs (AMD EPYC).", "RPBE single point on a slab in our DFT code, with a search for lower electronic states, 2 runs (88 to 94 atoms): 34 to 47 s each on 16 vCPUs (AMD EPYC).", "searches for saddles and their ends with a learned potential, and not DFT (94 atoms): 17 s on one shared H100.", "rev-vdW-DF2 force constants of an adsorbate by finite differences in our DFT code (94 atoms): 948 s on 16 vCPUs (AMD EPYC)."]}